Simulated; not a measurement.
{"formula": "La4Zn2Ga", "space_group": "R-3m", "property": "orbital make-up of the electronic states", "method": {"name": "r²SCAN, with Löwdin's projections of the states", "program": "our DFT code", "known_error": "In our tests on 61 crystals, our DFT code and VASP agreed within 0.05 eV on a centre and 1 point on a share nine times in ten, but another choice of orbitals often changes a share by 10 to 60% of itself, and typically moves a centre by 0.1 eV, or by 0.3 for an early metal's d and 0.7 for a metal's p."}, "notes": ["Our DFT code projects the states on free atoms' orbitals, made orthogonal by Löwdin's method, and our own script averages over energy, so counts and shares are approximate.", "A shell's centre is the mean energy of the middle 80% of its filled states, over all its element's atoms, and its marks are the means around their 10% and 90% points. Its count includes its share of the bonds, so a formally empty shell has one too.", "In our tests against measurement (in arXiv:1505.05245 and arXiv:2007.11150), r²SCAN put the d states of Zn and Cd 1.6 to 3.2 eV too high.", "Energies are from the Fermi level, and states are counted down to −12 eV, or −17 for La 5d, Zn 3d, Ga 4s and Ga 4p. A shell may have gaps between its marks, so its centre is a mean and needn't be a level. Weight in a distant band can pull a mark far out, and the centre too.", "Densities of states are of both spins, and are converged to about 5%, except beside narrow peaks and in dips. Those at the Fermi level are averaged over about 0.1 eV, so beside a steep edge they take in its tail.", "The rest of the states lies in shells that aren't named, such as most elements' outer s, or in no orbital, as between the atoms. Most metals' empty p shells aren't projected on, so their neighbours' counts and shares take in part of that weight.", "The d shell of La is wide enough to take in part of the neighbours' states, so its weight in the filled states and at the Fermi level can be too high.", "The f shell of La is empty in the free atom, so its count is mixed in from other states, and its weight in the filled states and at the Fermi level depends much on the projection."], "structure": {"cell": {"a": 5.253, "c": 25.424}, "sites": [["La", "6c", 0, 0, 0.1281], ["La", "6c", 0, 0, 0.3801], ["Zn", "6c", 0, 0, 0.2525], ["Ga", "3a", 0, 0, 0]], "relaxed_in": "r²SCAN", "starting_structure": "a calculated one from the Alexandria database"}, "values": {"filled_shells": {"La 5d": {"electrons_per_atom": 2.4, "centre_eV": -1.36, "lower_mark_eV": -4.6, "upper_mark_eV": -0.2}, "La 4f": {"electrons_per_atom": 0.1, "centre_eV": -0.87, "lower_mark_eV": -3.6, "upper_mark_eV": -0.1}, "Zn 3d": {"electrons_per_atom": 9.9, "centre_eV": -7.18, "lower_mark_eV": -7.2, "upper_mark_eV": -7.1}, "Ga 4s": {"electrons_per_atom": 1.3, "centre_eV": -5.84, "lower_mark_eV": -6.6, "upper_mark_eV": -3.7}, "Ga 4p": {"electrons_per_atom": 2.1, "centre_eV": -1.4, "lower_mark_eV": -3.3, "upper_mark_eV": -0.6}}, "states_at_the_fermi_level_per_eV_per_atom": 0.89, "mean_states_per_eV_per_atom_in_ranges_from_the_fermi_level": {"−1.5 to 0 eV": 0.92, "−0.3 to 0 eV": 1.17, "0 to 0.3 eV": 1.03, "0 to 1.5 eV": 1.15}, "shares_at_the_fermi_level_percent": {"La 5d": 77, "La 4f": 6, "Ga 4p": 3, "Ga 4s": 1, "Zn 3d": 1, "the rest": 12}, "states_at_the_fermi_level_per_eV_per_atom_of_its_element": {"La 5d": 1.2, "La 4f": 0.094, "Zn 3d": 0.019, "Ga 4s": 0.039, "Ga 4p": 0.19}}, "ground_state": {"method": "r²SCAN", "program": "our DFT code", "energy_above_hull_meV_per_atom": 97, "magnetic_order": "none"}, "notes_on_the_results": {"notes": ["Within 1.5 eV of the Fermi level the density of states, per eV and atom and averaged over about 0.1 eV, is highest (1.97) at +1.30 eV. Within 1.5 eV of the Fermi level it is lowest (0.48) at +0.80 eV."]}, "run_times": {"this_property": ["Our DFT code, r²SCAN single point with density of states (7 atoms, 8×8×8 k-mesh, 15×15×15 k-mesh for the density of states): 30 s on 16 vCPUs (AMD EPYC)."]}}